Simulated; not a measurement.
{"formula": "Ca3Zn8Al3", "space_group": "Immm", "property": "relaxed structure and formation energy", "method": {"name": "r²SCAN", "program": "dft", "known_error": "On alloys and other crystals with few anions or none in our tests, it missed measured formation enthalpies by 0.05 eV per atom and volumes by 1.5% on average. Its competing phases and elements may have used one too. Put on one zero, their energies agreed within 0.13 meV per atom in nine of ten, but about one magnetic run in fifty ended in another state."}, "notes": ["A learned potential took the relaxation's first steps, and DFT finished it. No distortion of lower symmetry was looked for, except any that an order of spins or orbitals brings, so the crystal may be unstable against one.", "The hull is built from a list of measured and predicted phases of these elements, in the same method. Most of those were relaxed by a learned potential and then loosely by DFT, which in a few left the potential's cell as it was.", "The states at the Fermi level are averaged over about 0.1 eV.", "A label such as Ca1 counts that element's sites, in the structure's order.", "The formation energy is relative to fcc Ca, hcp Zn and fcc Al.", "Our list of phases has no other structure of this formula, so none was compared."], "structure": {"cell": {"a": 4.275, "b": 9.429, "c": 12.849}, "sites": [["Ca", "2a", 0, 0, 0], ["Ca", "4i", 0, 0, 0.3002], ["Zn", "8l", 0, 0.2787, 0.1337], ["Zn", "8l", 0, 0.3616, 0.3337], ["Al", "2d", 0.5, 0, 0.5], ["Al", "4h", 0, 0.2048, 0.5]], "relaxed_in": "r²SCAN", "before_relaxation": {"source": "a calculated one from the Alexandria database", "space_group": "Immm", "cell": {"a": 4.333, "b": 9.543, "c": 12.955}, "sites": [["Ca", "2a", 0, 0, 0], ["Ca", "4i", 0, 0, 0.3015], ["Zn", "8l", 0, 0.2808, 0.1337], ["Zn", "8l", 0, 0.3626, 0.3355], ["Al", "2d", 0.5, 0, 0.5], ["Al", "4h", 0, 0.201, 0.5]]}}, "values": {"formation_energy_eV_per_atom": -0.292, "energy_above_hull_meV_per_atom": 21, "cohesive_energy_eV_per_atom": 2.35, "band_gap_eV": 0.0, "states_at_fermi_level_per_eV_per_atom": 0.36, "unenhanced_sommerfeld_coefficient_mJ_per_K2_per_mol_of_atoms": 0.85, "density_g_per_cm3": 4.64, "volume_Å3_per_atom": 18.5, "magnetic_order": "none", "dimensions_of_bonding": 3, "is_polar": false, "nearest_neighbours_Å": {"Zn–Zn": 2.55, "Zn–Al": 2.6, "Ca–Zn": 3.04}, "neighbours": {"Ca1": "12 Zn (4 at 3.14 and 8 at 3.29 Å) and 4 Al at 3.51 Å", "Ca2": "12 Zn at 3.04 to 3.44 Å and 4 Al (2 at 3.21 and 2 at 3.34 Å)", "Zn1": "3 Zn (2 at 2.55 and 1 at 2.69 Å), 3 Al (1 at 2.70 and 2 at 2.75 Å) and 4 Ca (2 at 3.11, 1 at 3.14 and 1 at 3.39 Å)", "Zn2": "4 Zn (2 at 2.55, 1 at 2.61 and 1 at 2.69 Å), 1 Al at 2.60 Å and 5 Ca (2 at 3.04, 2 at 3.29 and 1 at 3.44 Å)", "Al1": "4 Zn at 2.70 Å, 4 Al at 2.88 Å and 4 Ca at 3.34 Å [cuboctahedron]", "Al2": "6 Zn (2 at 2.60 and 4 at 2.75 Å), 2 Al at 2.88 Å and 4 Ca (2 at 3.21 and 2 at 3.51 Å)"}, "shortest_distances_of_other_pairs_Å": {"Ca–Ca": 3.86}, "lowest_mixture_of_other_formulas": [{"formula": "CaZn2Al2", "space_group": "I4/mmm", "share_of_atoms": 0.536, "formation_energy_eV_per_atom": -0.338, "structure_is_from": "the Materials Project"}, {"formula": "CaZn5", "space_group": "P6/mmm", "share_of_atoms": 0.286, "formation_energy_eV_per_atom": -0.263, "structure_is_from": "the Materials Project"}, {"formula": "CaZn2", "space_group": "Imma", "share_of_atoms": 0.179, "formation_energy_eV_per_atom": -0.318, "structure_is_from": "the Materials Project"}], "energy_above_that_mixture_meV_per_atom": 21}, "notes_on_the_results": {"notes": ["The relaxed crystal is itself among the listed phases, one from Alexandria.", "No lower state came from starting with parallel spins."]}, "run_times": {"relaxation_and_ground_state": ["The learned potential PET-MAD, first guess at the structure, which DFT may not use (14 atoms): 10 s on 4 vCPUs (Intel Xeon).", "r²SCAN single point, 2 runs (14 atoms): 14 s (135 k-points, light settings) and 20 s (40 k-points, spin-polarised) on 4 vCPUs (AMD EPYC).", "r²SCAN single point, 3 runs (14 atoms): from 9 s (135 k-points, spin-polarised, light settings) to 16 s (400 k-points) on 16 vCPUs (AMD EPYC), summing to 36 s.", "r²SCAN relaxation (14 atoms, 144 k-points, 5 steps): 12 s on 16 vCPUs (AMD EPYC).", "r²SCAN single point with band energies (14 atoms, 189 k-points, bands at 161 k-points): 15 s on 16 vCPUs (AMD EPYC).", "Together these used 20 vCPU-minutes."]}}